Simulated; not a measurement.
{"formula": "Li2MoCl6", "space_group": "R-3", "property": "orbital make-up of the electronic states", "method": {"name": "r²SCAN+U+rVV10 (U = 2.7 eV on Mo), with Löwdin's projections of the states", "program": "our DFT code", "known_error": "In our tests on eleven compounds of Cr to Ni, VASP's U, which acts on other orbitals than our DFT code's, gave the d states 1 to 9 points more of the valence edge, in one made the lowest empty state another band's, and moved the d states' centre up by up to 0.4 eV and the anion's p down by up to 0.6 in the five where those were compared, while another choice of orbitals often changes a share by 10 to 60% of itself."}, "notes": ["Our DFT code projects the states on free atoms' orbitals, made orthogonal by Löwdin's method, and our own script averages over energy, so counts and shares are approximate.", "A shell's centre is the mean energy of the middle 80% of its filled states, over all its element's atoms, and its marks are the means around their 10% and 90% points. Its count includes its share of the bonds, so a formally empty shell has one too.", "Energies are from the valence-band top, and states are counted down to −17 eV. A shell may have gaps between its marks, so its centre is a mean and needn't be a level. Weight in a distant band can pull a mark far out, and the centre too.", "The U lowers the filled states of the shell that it acts on and raises the empty ones, so these figures depend on its size.", "The shares of the highest filled and the lowest empty state are means over any states that are degenerate with them. Those within 0.3 eV can differ, since a flatter band nearby can outweigh that state.", "The rest of the states lies in shells that aren't named, such as most elements' outer s, or in no orbital, as between the atoms. Most metals' empty p shells aren't projected on, so their neighbours' counts and shares take in part of that weight.", "The remaining notes are on the crystal's structure and ground state.", "r²SCAN+U+rVV10 can choose the wrong magnetic order, or give one to a crystal that really has none."], "caution": "The crystal's structure or ground state is in some doubt; see the notes after the results.", "structure": {"cell": {"a": 6.225, "c": 17.212}, "sites": [["Li", "6c", 0, 0, 0.3326], ["Mo", "3a", 0, 0, 0], ["Cl", "18f", -0.002, 0.3162, 0.9206]], "relaxed_in": "r²SCAN+U+rVV10 (U = 2.7 eV on Mo)", "starting_structure": "a calculated one, made by putting other elements into a structure from the Materials Project or the Crystallography Open Database and relaxing it with the learned potential PET-OMat"}, "values": {"filled_shells": {"Mo 4d": {"electrons_per_atom": 4.4, "centre_eV": null, "lower_mark_eV": null, "upper_mark_eV": -0.3}, "Cl 3p": {"electrons_per_atom": 5.5, "centre_eV": -2.18, "lower_mark_eV": -3.9, "upper_mark_eV": -0.9}}, "shares_within_0.3_eV_of_the_valence_band_top_percent": {"Cl 3p": 62, "Mo 4d": 36, "the rest": 2}, "shares_within_0.3_eV_of_the_conduction_band_bottom_percent": {"Mo 4d": 70, "Cl 3p": 27, "the rest": 3}, "shares_of_the_highest_filled_state_percent": {"Cl 3p": 64, "Mo 4d": 34, "the rest": 1}, "shares_of_the_lowest_empty_state_percent": {"Mo 4d": 77, "Cl 3p": 20, "the rest": 4}, "other_spins_edge_below_the_valence_band_top_eV": 0.69, "other_spins_edge_above_the_conduction_band_bottom_eV": 1.3, "top_and_bottom_have_opposite_spins": false}, "ground_state": {"method": "r²SCAN+U+rVV10", "program": "our DFT code", "energy_above_hull_meV_per_atom": 0, "magnetic_order": "ferromagnetic"}, "notes_on_the_results": {"notes": ["Part of Mo 4d lies far down, among the s bands, which pull its lower mark down to −7.9 eV, and can pull its centre too, which comes out at −3.32 eV, so neither is given as a value.", "The remaining notes are on the crystal's structure and ground state.", "The electrons with a U may settle in several states, and this is the lowest that a search found in this cell.", "The gap in r²SCAN+U+rVV10 may be too narrow, but a U on Mo or W can also open a gap in a crystal that is really a metal."]}, "run_times": {"this_property": ["Our DFT code, r²SCAN+U+rVV10 single point with density of states (9 atoms, 5×5×5 k-mesh, 11×11×11 k-mesh for the density of states, spin-polarised): 19 s on 16 vCPUs (AMD EPYC)."]}}